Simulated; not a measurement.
{"formula": "Li2CuRhO4", "space_group": "P2/m", "property": "band gap", "method": {"name": "HSE06, without phonons or spin–orbit coupling", "program": "dft", "known_error": "In our tests on 44 magnetic insulators of 3d metals, HSE06 missed the measured gap, mostly an edge of absorption, by 0.7 eV on average, and was usually too wide."}, "notes": ["The least direct gap is taken within one spin.", "HSE06's band edges were sought on its k-mesh, at points where the ground state's bands lie at or near their edges, and where its own levels pointed to a narrower gap. So a place that symmetry doesn't fix is usually taken from those bands, and is only rough.", "An atomic sphere holds only a third to three quarters of a 4d or 5d ion's spin.", "Coordinates of k are in the reciprocal axes of the conventional cell.", "The remaining notes are on the crystal's structure and ground state.", "r²SCAN binds monovalent Cu in oxides too weakly against divalent Cu and the metal, by about 0.1 eV for each Cu atom in our test against measurement. So it makes Cu₂O unstable against CuO and Cu, though the real one is stable.", "Without a U, r²SCAN can turn an insulating oxide or halide with moments into a metal.", "r²SCAN can give a metal moments that are too large, or that the real one lacks, and can choose the wrong order."], "caution": "Some of these results are doubtful; see the notes after them.", "structure": {"cell": {"a": 5.323, "b": 2.809, "c": 5.581, "beta": 116.88}, "sites": [["Li", "1a", 0, 0, 0], ["Li", "1f", 0, 0.5, 0.5], ["Cu", "1e", 0.5, 0.5, 0], ["Rh", "1g", 0.5, 0, 0.5], ["O", "2m", 0.3169, 0, 0.7471], ["O", "2n", 0.2201, 0.5, 0.2753]], "relaxed_in": "r²SCAN", "starting_structure": "a calculated one from the Alexandria database"}, "values": {"band_gap_eV": 0.3, "gap_type": "indirect", "valence_top_at": "Γ", "conduction_bottom_at": "near k = (0, 0.3, 0)", "least_direct_gap_eV": 0.73, "least_direct_gap_at": "Γ", "sizes_of_the_largest_moments_within_atomic_spheres_μB": {"Cu": 0.69, "Rh": 0.6}}, "ground_state": {"method": "r²SCAN", "program": "dft", "energy_above_hull_meV_per_atom": 22, "band_gap_eV": 0.0, "magnetic_order": "ferrimagnetic", "kind_of_order_is_decided_in_this_method": false}, "notes_on_the_results": {"notes": ["Both edges belong to the spin of the positive moments.", "HSE06's state is the lower of two that were found with the d or f orbitals filled differently, by 6 meV per atom.", "HSE06 can hold up moments and open a false gap in a compound of a 4d or 5d metal that is really a metal, as many ruthenates and molybdates are.", "The remaining notes are on the crystal's structure and ground state.", "The magnetic order is undecided, since the lowest states are too close to rank with confidence.", "The ground state leaves out spin–orbit coupling, which is strong on Rh, and can change or remove the moments, and with them the order and any gap."]}, "run_times": {"this_property": ["HSE06 single point with band energies, 3 runs (8 atoms, 250 k-points, spin-polarised): from 38 s to 56 s (both of those: bands at 17 k-points) on 16 vCPUs (Intel Xeon), summing to 2.4 min.", "PBEsol+U single point, 6 runs (8 atoms, 45 k-points, spin-polarised): 6 to 8 s each on 4 vCPUs (Intel Xeon), summing to 44 s.", "PBEsol+U search for the lowest filling of the orbitals (8 atoms, 45 k-points, spin-polarised, light settings): 12 s on 4 vCPUs (Intel Xeon).", "Together these used 43 vCPU-minutes."]}}